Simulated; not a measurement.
{"series": "Binding of C₃H₂O₄²⁻, to give Pt(II) with n × malonate, at a net charge of +2 − 2n", "what_changes": "the number of ligands, n", "about": "These values are gathered from the members' own records, and the series may have further members that aren't given here. A pair of members is compared in the methods that have both. The methods disagree on it if two put it in opposite orders, each by more than any stated margin, and it's otherwise too close to tell if one is within that margin. Signs are counted likewise. A percentage is null where the mean size is within the margin. Agreement between methods doesn't show that they're right.", "quantities": [{"quantity": "log₁₀ K of binding, with 12 outer waters", "methods_and_checks": ["Single points in def2-TZVPD and SMD water, with any CCSD(T) in a local approximation (DLPNO) and near its basis limit, on B3LYP-D4's structures and vibrations of the lowest forms that a learned potential proposed, at 25 °C. Any CCSD(T) has ωB97M-V's outer waters. All methods share their arrangements, which scatter by about 6 kJ/mol a solute, so small differences between members may be chance. Against 553 binding constants that were measured, or follow from measured constants, ωB97M-V's values with 12 outer waters were 2.5 powers of ten off on average (50% of their mean size), with a mean error of +1.8. The other methods' average misses were: PBE0-D3(BJ) 3.3, r²SCAN-D4 2.9, CCSD(T) 2.5 (on 131). Between like-charged cases that differ only in the ion or the ligand, the 2741 changes were off by 67% of their measured mean size, and 92% of the 1754 of a power of ten or more had the right sign. Within one oxidation state, the 2708 changes were off by 67% of their measured mean size, and 92% of the 1736 of a power of ten or more had the right sign. The check of ωB97M-V, whose marks were 2 powers of ten, 50% and 85%, was missed."], "members": [{"member": "n = 1", "note": "[Pt(H₂O)₄]²⁺ + C₃H₂O₄²⁻ ⇌ [Pt(C₃H₂O₄)(H₂O)₂] + 2 H₂O. Its record lists a doubt.", "ωB97M-V": 9.9, "PBE0-D3(BJ)": 11.0, "r²SCAN-D4": 11.0, "CCSD(T)": 13.0}, {"member": "n = 2", "note": "[Pt(C₃H₂O₄)(H₂O)₂] + C₃H₂O₄²⁻ ⇌ [Pt(C₃H₂O₄)₂]²⁻ + 2 H₂O. Its record lists a doubt.", "ωB97M-V": 6.4, "PBE0-D3(BJ)": 6.7, "r²SCAN-D4": 5.8, "CCSD(T)": 7.2}], "agreement": {"margin": 0.5, "all methods": {"on_each_member's_sign": {"agree": 2, "disagree": 0}, "on_each_pair's_order": {"agree": 1, "disagree": 0}}, "PBE0-D3(BJ) against ωB97M-V": {"on_each_member's_sign": {"agree": 2, "disagree": 0}, "on_each_pair's_order": {"agree": 1, "disagree": 0}, "mean_difference": 0.7, "mean_absolute_difference_as_percent_of_the_mean_size": 8.6, "mean_absolute_difference_in_changes_between_members_as_percent_of_their_mean_size": 22.9}, "r²SCAN-D4 against ωB97M-V": {"on_each_member's_sign": {"agree": 2, "disagree": 0}, "on_each_pair's_order": {"agree": 1, "disagree": 0}, "mean_difference": 0.25, "mean_absolute_difference_as_percent_of_the_mean_size": 10.4, "mean_absolute_difference_in_changes_between_members_as_percent_of_their_mean_size": 48.6}, "CCSD(T) against ωB97M-V": {"on_each_member's_sign": {"agree": 2, "disagree": 0}, "on_each_pair's_order": {"agree": 1, "disagree": 0}, "mean_difference": 1.95, "mean_absolute_difference_as_percent_of_the_mean_size": 23.9, "mean_absolute_difference_in_changes_between_members_as_percent_of_their_mean_size": 65.7}}}, {"quantity": "log₁₀ K of binding, with no outer waters", "methods_and_checks": ["Single points in def2-TZVPD and SMD water, with any CCSD(T) in a local approximation (DLPNO) and near its basis limit, on B3LYP-D4's structures and vibrations of the lowest forms that a learned potential proposed, at 25 °C. Each species' form was chosen by ωB97M-V, allowing for outer waters, and so needn't be its lowest without them, or in another method. Against 553 binding constants that were measured, or follow from measured constants, ωB97M-V's values with no outer waters were 9.3 powers of ten off on average (185% of their mean size), with a mean error of +9.3. The other methods' average misses were: PBE0-D3(BJ) 10.0, r²SCAN-D4 10.1, LC-ωPBE-D3(BJ) 10.4, CCSD(T) 9.1 (on 188). Between like-charged cases that differ only in the ion or the ligand, the 2741 changes were off by 121% of their measured mean size, and 93% of the 1754 of a power of ten or more had the right sign. Within one oxidation state, the 2708 changes were off by 120% of their measured mean size, and 93% of the 1736 of a power of ten or more had the right sign. The check of ωB97M-V, whose marks were 2 powers of ten, 50% and 85%, was missed."], "members": [{"member": "n = 1", "note": "[Pt(H₂O)₄]²⁺ + C₃H₂O₄²⁻ ⇌ [Pt(C₃H₂O₄)(H₂O)₂] + 2 H₂O. Its record lists a doubt.", "ωB97M-V": 25.9, "PBE0-D3(BJ)": 27.4, "r²SCAN-D4": 28.7, "LC-ωPBE-D3(BJ)": 26.5, "CCSD(T)": 29.0}, {"member": "n = 2", "note": "[Pt(C₃H₂O₄)(H₂O)₂] + C₃H₂O₄²⁻ ⇌ [Pt(C₃H₂O₄)₂]²⁻ + 2 H₂O. Its record lists a doubt.", "ωB97M-V": 17.4, "PBE0-D3(BJ)": 18.4, "r²SCAN-D4": 19.2, "LC-ωPBE-D3(BJ)": 18.2, "CCSD(T)": 18.3}], "agreement": {"margin": 0.5, "all methods": {"on_each_member's_sign": {"agree": 2, "disagree": 0}, "on_each_pair's_order": {"agree": 1, "disagree": 0}}, "PBE0-D3(BJ) against ωB97M-V": {"on_each_member's_sign": {"agree": 2, "disagree": 0}, "on_each_pair's_order": {"agree": 1, "disagree": 0}, "mean_difference": 1.25, "mean_absolute_difference_as_percent_of_the_mean_size": 5.8, "mean_absolute_difference_in_changes_between_members_as_percent_of_their_mean_size": 5.9}, "r²SCAN-D4 against ωB97M-V": {"on_each_member's_sign": {"agree": 2, "disagree": 0}, "on_each_pair's_order": {"agree": 1, "disagree": 0}, "mean_difference": 2.3, "mean_absolute_difference_as_percent_of_the_mean_size": 10.6, "mean_absolute_difference_in_changes_between_members_as_percent_of_their_mean_size": 11.8}, "LC-ωPBE-D3(BJ) against ωB97M-V": {"on_each_member's_sign": {"agree": 2, "disagree": 0}, "on_each_pair's_order": {"agree": 1, "disagree": 0}, "mean_difference": 0.7, "mean_absolute_difference_as_percent_of_the_mean_size": 3.2, "mean_absolute_difference_in_changes_between_members_as_percent_of_their_mean_size": 2.4}, "CCSD(T) against ωB97M-V": {"on_each_member's_sign": {"agree": 2, "disagree": 0}, "on_each_pair's_order": {"agree": 1, "disagree": 0}, "mean_difference": 2.0, "mean_absolute_difference_as_percent_of_the_mean_size": 9.2, "mean_absolute_difference_in_changes_between_members_as_percent_of_their_mean_size": 25.9}}}, {"quantity": "the product's shortest bond from the centre to that ligand, in Å", "methods_and_checks": ["B3LYP-D4 in C-PCM water, with no outer waters. Each species' form was chosen by ωB97M-V, allowing for outer waters, and so needn't be its lowest without them, or in another method."], "members": [{"member": "n = 1", "note": "In [Pt(C₃H₂O₄)(H₂O)₂].", "B3LYP-D4": 1.994}, {"member": "n = 2", "note": "In [Pt(C₃H₂O₄)₂]²⁻.", "B3LYP-D4": 2.024}]}]}